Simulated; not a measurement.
{"formula": "Ti3Se4", "space_group": "P6_3/m", "property": "surface energy and work function", "of": {"face": "(1 1 -2 0)", "termination": "half a plane of Se, with Ti at 0.74 Å beneath it as cut"}, "method": {"name": "r²SCAN on a slab", "program": "dft", "known_error": "In our r²SCAN tests on four faces of Fe and Ni, work functions were 0.25 to 1.0 eV too low, and Fe's mean surface energy matched measurement; other magnets' are untested."}, "notes": ["The slab was started in the crystal's magnetic order, and no other was tried at the face.", "The surface stress is rough: in our test on one face of a metal, it went from 0.8 to 1.9 N/m with the mesh and the thickness.", "The moments are sizes, for each element's outermost atoms, however deep those lie. Each is within a sphere whose radius is about 0.4 of its atom's shortest bond, so a change in that bond at the face changes the value by that alone.", "The cut leaves half of one plane on each side, and a face that ends in a whole plane can have very different values.", "The cut breaks 12.9 Ti–Se (2.56 to 2.67 Å) and 9.7 Ti–Ti (3.20 to 3.30 Å) bonds per nm², for the two new faces together.", "The slab is bare and stoichiometric. A learned potential (PET-OMat) chose its cut and starting positions, from which r²SCAN relaxed it. A reconstruction may have been missed, and no other thickness was tried.", "The remaining notes are on the crystal's structure and ground state.", "Without a U, r²SCAN can turn an insulating sulfide or selenide with moments into a metal, as r²SCAN did GaV₄S₈ in our tests, though most such metals had no gap in HSE06 either."], "caution": "The crystal's structure or ground state is in some doubt; see the notes after the results.", "structure": {"cell": {"a": 9.889, "c": 3.606}, "sites": [["Ti", "6h", 0.4881, 0.1278, 0.25], ["Se", "2c", "1/3", "2/3", 0.25], ["Se", "6h", 0.3506, 0.3018, 0.25]], "relaxed_in": "r²SCAN", "starting_structure": "a calculated one from the Materials Project", "slab": {"atoms": 42, "thickness_A": 14.8, "surface_cell": {"a": 3.61, "b": 17.18, "gamma": 90.0}}}, "values": {"surface_energy_J_per_m2": 0.56, "work_function_eV": 4.59, "tensile_surface_stress_averaged_over_directions_N_per_m": 1.0, "outer_atoms_move_out_from_slab_middle_A": {"Se": 0.14}, "moment_within_spheres_of_topmost_atoms_μB": {"Ti": 0.63}, "their_moment_within_spheres_in_the_crystal_μB": {"Ti": 0.6}}, "ground_state": {"method": "r²SCAN", "program": "dft", "energy_above_hull_meV_per_atom": 0, "magnetic_order": "ferrimagnetic", "kind_of_order_is_decided_in_this_method": false}, "notes_on_the_results": {"notes": ["The remaining notes are on the crystal's structure and ground state.", "Only some starts reach its moments, and DFT often gives such a metal moments that the real one lacks, so this one's may not be real.", "In its magnetic order, a distortion strains the crystal by up to 0.3% and shifts atoms by up to 0.02 Å, which is averaged out in the structure that is given."]}, "run_times": {"this_property": ["The learned potential PET-OMat, first guess at the structure, which DFT may not use (14 atoms): 8 s on 4 vCPUs (AMD EPYC).", "The learned potential PET-OMat, screening and relaxations of candidate slabs, 3 runs (at most 96 atoms): from 51 s (1 face) to 3.4 min (12 faces) on 16 vCPUs, summing to 5.2 min.", "r²SCAN relaxation in a fixed cell, with its SCF unconverged (28 atoms, 40 k-points, spin-polarised, cell with vacuum, 3 steps): 28 min on 16 vCPUs (AMD EPYC).", "r²SCAN relaxation in a fixed cell (28 atoms, 40 k-points, spin-polarised, cell with vacuum, 5 steps): 78 min on 32 vCPUs (Intel Xeon).", "r²SCAN relaxation in a fixed cell, 2 runs (42 atoms, spin-polarised, cell with vacuum): 21 min (30 k-points, 4 steps) and 35 min (16 k-points, 7 steps) on 16 vCPUs.", "r²SCAN single point, 6 runs (spin-polarised): from 2.1 min (14 atoms, 720 k-points) to 27 min (42 atoms, 36 k-points, cell with vacuum) on 16 vCPUs (AMD EPYC), summing to 66 min.", "Together these used 83 vCPU-hours.", "These runs were for 3 cuts of its faces together."]}}